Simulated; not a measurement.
{"formula": "FeGa2S4", "space_group": "I-42m", "property": "lattice thermal conductivity", "of": {"temperature_K": 600}, "method": {"name": "the phonons' Boltzmann equation with three-phonon, four-phonon and isotope scattering but none by spins, and wave-like tunnelling between branches, on forces from r²SCAN", "program": "The DFT code, phono3py 4.13 and FourPhonon 1.3, with our own scripts for the force constants", "known_error": "In our test of r²SCAN near 300 K on 44 crystals that are bonded in three dimensions, it lay typically 13% above single crystals' measured values and 50% above polycrystals', and one in ten was off by a factor of 2. None of those was a metal or a magnet, or held hydrogen."}, "notes": ["The crystal is taken as perfectly ordered, and any mixing of its elements on one kind of site, as in a solid solution, would usually lower the conductivity, and greatly if their masses differ widely.", "The conductivity is a mean over directions, for the perfect lattice as it is at 0 K, whether or not that survives to this temperature.", "The force constants were fitted to the forces in 72 randomly displaced supercells, with Born charges found by perturbation theory with PBEsol+U, on the crystal as relaxed in that, with a U of 3.5 eV on Fe.", "The strongest bonds set the cubic forces' share, which says little of a loosely held atom.", "The carriers' medians are weighted by the heat that each mode carries, and that of the free path needn't be the product of the other two. These medians follow whichever modes still carry the heat, so more scattering can raise them.", "Branches are counted from the lowest at each wavevector.", "The phonons' mesh has 1,690 wavevectors, and a listed mode's share of the heat is that of all its equivalent wavevectors together. The modes nearest Γ also stand for the longer waves that the mesh misses, so their shares, and those of the lowest frequencies, depend on the mesh.", "Tunnelling between branches is in the conductivity, and is left out of the shares of the heat and of the medians.", "The heat capacity and the diffusivity too are the vibrations' alone.", "Wavevectors q are in the reciprocal axes of the conventional cell.", "The remaining notes are on the crystal's structure and ground state.", "r²SCAN can choose the wrong magnetic order, or give one to a crystal that really has none."], "caution": "The crystal's structure or ground state is in some doubt; see the notes after the results.", "structure": {"cell": {"a": 5.178, "c": 10.967}, "sites": [["Fe", "2a", 0, 0, 0], ["Ga", "4d", 0, 0.5, 0.25], ["S", "8i", 0.2437, 0.2437, 0.3759]], "relaxed_in": "r²SCAN", "starting_structure": "a calculated one from the Alexandria database"}, "values": {"conductivity_W_per_m_K": 7.4, "conductivity_by_axis_W_per_m_K": {"a": 7.7, "b": 7.7, "c": 6.7}, "isotopically_pure_conductivity_W_per_m_K": 7.4, "conductivity_in_100_nm_grains_W_per_m_K": 4.2, "conductivity_by_axis_within_one_100_nm_grain_W_per_m_K": {"a": 4.7, "b": 4.7, "c": 3.4}, "frequency_below_which_heat_is_carried_in_100_nm_grains_cm-1": {"50%": 65, "90%": 122}, "percent_of_heat_by_the_lowest_three_branches_in_100_nm_grains": 77, "lattice_thermal_diffusivity_mm2_per_s": 3.9, "isochoric_heat_capacity_MJ_per_m3_K": 1.91, "heat_carriers": {"median_free_path_nm": 69, "median_speed_km_per_s": 2.7, "median_lifetime_ps": 22, "percent_of_heat_capacity_that_carries_half_the_heat": 0.98}, "frequency_below_which_heat_is_carried_cm-1": {"50%": 51, "90%": 108}, "percent_of_heat_by_frequency_cm-1": {"0 to 20": 10, "20 to 40": 29, "40 to 60": 22, "60 to 80": 18, "80 to 100": 9, "100 to 120": 6, "120 to 140": 4, "over 140": 3}, "percent_of_heat_by_branch": {"1": 32, "2": 26, "3": 28, "4": 4, "5": 2, "6": 3, "7 to 21": 5}, "modes_that_carry_the_most_heat": [{"branch": 3, "at": "q = (1/13, 0, 0)", "equivalent_wavevectors": 4, "frequency_cm-1": 22, "speed_km_per_s": 4.5, "lifetime_ps": 130, "percent_of_heat": 3.9}, {"branch": 3, "at": "q = (1/13, 0, 1/5)", "equivalent_wavevectors": 8, "frequency_cm-1": 38, "speed_km_per_s": 4.7, "lifetime_ps": 56, "percent_of_heat": 3.7}, {"branch": 1, "at": "q = (1/13, 0, 0)", "equivalent_wavevectors": 4, "frequency_cm-1": 15, "speed_km_per_s": 3.0, "lifetime_ps": 200, "percent_of_heat": 2.8}, {"branch": 1, "at": "q = (1/13, 0, 1/5)", "equivalent_wavevectors": 8, "frequency_cm-1": 19, "speed_km_per_s": 2.4, "lifetime_ps": 140, "percent_of_heat": 2.4}, {"branch": 3, "at": "q = (0, 0, 1/5)", "equivalent_wavevectors": 2, "frequency_cm-1": 27, "speed_km_per_s": 4.4, "lifetime_ps": 120, "percent_of_heat": 2.4}, {"branch": 2, "at": "q = (1/13, 0, 1/5)", "equivalent_wavevectors": 8, "frequency_cm-1": 27, "speed_km_per_s": 3.5, "lifetime_ps": 44, "percent_of_heat": 1.7}, {"branch": 3, "at": "q = (1/13, 1/13, 1/5)", "equivalent_wavevectors": 8, "frequency_cm-1": 49, "speed_km_per_s": 5.1, "lifetime_ps": 24, "percent_of_heat": 1.6}, {"branch": 3, "at": "q = (2/13, 1/13, 1/5)", "equivalent_wavevectors": 16, "frequency_cm-1": 64, "speed_km_per_s": 4.6, "lifetime_ps": 16, "percent_of_heat": 1.6}], "heat_capacity_weighted_anharmonic_linewidth_percent_of_frequency": 1.7, "cubic_forces_at_classical_thermal_displacements_percent_of_harmonic": 26, "four_phonon_percent_of_heat_carrying_phonons_scattering": 13, "tunnelling_percent_of_conductivity": 2}, "ground_state": {"method": "r²SCAN", "program": "dft", "energy_above_hull_meV_per_atom": 0, "magnetic_order": "antiferromagnetic"}, "notes_on_the_results": {"notes": ["The forces are those of the antiferromagnetic state that was calculated, at 0 K. Its spins then have less symmetry than the crystal, so the fit averages the force constants over their domains, and misses the harmonic forces by 1.0%. Heat that the spins carry is left out, and so is their scattering of phonons. That scattering would lower the lattice's part, above all where the spins are disordered. In our test at 300 K, MnF₂, MnO and MnTe, and NiO and Fe₂O₃ with a U, came out at 0.7 to 1.4 times their measured conductivities, but Cr₂O₃ at 3.4 times.", "The conductivity would be 15% higher without four-phonon scattering, and 1% lower in the relaxation-time approximation.", "Our own correction for the longest sound waves, which phono3py's mesh samples poorly, gives 11% of the conductivity.", "The grains' walls are taken to scatter every phonon. The conductivity in grains includes 0.13 W/(m K) of tunnelling, which was calculated again with the walls' scattering added to the modes' widths. The values by axis within one grain include tunnelling.", "By the fitted force constants, the lowest optical mode at Γ is 108 cm⁻¹, moving the atoms mostly perpendicular to c, with 34% of its kinetic energy on S, 34% on Fe and 31% on Ga; and the lowest mode of the waves that double the cell, at q = (1/2, 0, 1/2), is 64 cm⁻¹, with 40% of its kinetic energy on Ga, 34% on S and 26% on Fe. A mode can be low because its atoms are heavy, so these shares needn't show which atom is held most loosely.", "A separate calculation of its harmonic spectrum, by frozen waves, found no imaginary mode at its own wavevectors.", "The remaining notes are on the crystal's structure and ground state.", "Without a U, the gap in r²SCAN of a compound with moments on an open d shell can be several times too narrow."]}, "run_times": {"this_property": ["Drawing of randomly displaced supercells: 1 s on 4 vCPUs (AMD EPYC).", "r²SCAN single point, 76 runs (spin-polarised): from 17 s (42 atoms, 2×2×2 k-mesh) to 61 s (70 atoms, 12 k-points) on 16 vCPUs, summing to 37 min.", "PBEsol+U single point, 4 runs (14 atoms, spin-polarised): from 9 s (25 k-points, light settings) to 13 s (30 k-points) on 4 vCPUs (AMD EPYC), summing to 41 s.", "PBEsol+U single point (14 atoms, 144 k-points, spin-polarised): 12 s on 16 vCPUs (AMD EPYC).", "PBEsol+U search for the lowest filling of the orbitals, 2 runs (14 atoms, 15 k-points, spin-polarised, light settings): 11 s each on 4 vCPUs (AMD EPYC).", "PBEsol+U relaxation (14 atoms, 30 k-points, spin-polarised, 6 steps): 17 s on 16 vCPUs (AMD EPYC).", "PBEsol+U single point with band energies, 2 runs (14 atoms, 144 k-points, spin-polarised): 8 s (bands at 5 k-points) and 27 s (bands at 77 k-points) on 16 vCPUs (AMD EPYC).", "PBEsol+U DFPT permittivity and Born charges with their ground state (14 atoms, 64 k-points, further k-points of its own for the field's response, spin-polarised): 84 s on 16 vCPUs (AMD EPYC).", "phono3py and FourPhonon, phonon Boltzmann transport with three-phonon scattering and randomly sampled four-phonon processes, after a fit of force constants to given forces (7 atoms, 1,690 three-phonon q-points): 4.2 min on 16 vCPUs (AMD EPYC).", "Together these used 12 vCPU-hours."]}}